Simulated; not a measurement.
{"formula": "WFeB", "space_group": "P-62m", "property": "magnetic ground state among collinear orders", "method": {"name": "r²SCAN", "program": "dft", "known_error": "On metals of V to Ni other than oxides and halides in our tests, it told rightly whether a magnet has a net moment or is an antiferromagnet in 82 of 96, made strong magnets' net moments 14% too large on average, and gave moments to 13 of 22 that have no magnetic order. Its competing phases and elements may have used any of our builds. Put on one zero, their energies agreed within 0.13 meV per atom in nine of ten, but about one magnetic run in fifty ended in another state."}, "notes": ["The moments are spins alone, and a site's is that within a sphere whose radius is about 0.4 of its atom's shortest bond.", "A label such as B1 counts that element's sites, in the structure's order.", "The values with spin–orbit coupling rest on a further run, with no atom moved and the spins started along c. All the others leave it out.", "r²SCAN puts the magnetic metals Cr, Fe and Co too low in energy beside many of their compounds, so one that has been made can seem unstable, most of all where that element is among its competing phases.", "Plain r²SCAN's moments in the antiferromagnetic metals that we tested were about right where the measured ones are large, but 1 to 2 μB too high where those are about 2 μB or less. Plain r²SCAN also gives moments, small or large, to many metals that have no magnetic order."], "caution": "Some of these results are doubtful; see the notes after them.", "values": {"magnetic_order": "antiferromagnetic", "kind_of_order_is_decided_in_this_method": true, "net_moment_μB_per_formula_unit": 0.0, "site_moments_μB": {"W": [0.05, -0.05], "Fe": [1.81, -1.81, 1.69, -1.69], "B1": [0.05, -0.05]}, "with_spin_orbit": {"sizes_of_spin_moments_μB": {"Fe": {"from": 1.68, "to": 1.8}}}, "without_it_on_the_same_k_points": {"sizes_of_spin_moments_μB": {"Fe": {"from": 1.68, "to": 1.81}}}, "list_of_orders": [{"order": "the ground state's order (spins opposed in none of the Fe–Fe pairs at 2.55 Å, none at 3.07 Å and 2/3 at 3.92 Å)", "energy_meV_per_magnetic_atom": -34}, {"order": "spins opposed in 2/3 of the Fe–Fe pairs at 2.55 Å, none at 3.07 Å and 2/3 at 3.92 Å", "energy_meV_per_magnetic_atom": -22}, {"order": "spins opposed in none of the Fe–Fe pairs at 2.55 Å, all at 3.07 Å and none at 3.92 Å", "energy_meV_per_magnetic_atom": -4.7}, {"order": "parallel spins", "energy_meV_per_magnetic_atom": 0}]}, "structure": {"cell": {"a": 5.912, "c": 3.097}, "sites": [["W", "3f", 0.4088, 0, 0], ["Fe", "3g", 0.7509, 0, 0.5], ["B", "1a", 0, 0, 0], ["B", "2d", "1/3", "2/3", 0.5]], "relaxed_in": "r²SCAN", "starting_structure": "a calculated one from the Open Quantum Materials Database"}, "ground_state": {"method": "r²SCAN", "program": "dft", "energy_above_hull_meV_per_atom": 29}, "notes_on_the_results": {"notes": ["By their coarse meshes of k-points, the list's energies can be several meV off.", "Another structure of this formula, one from the Materials Project in space group Pnma, lies 15 meV per atom below the crystal.", "Spins are parallel out to 3.10 Å, and opposed in 2/3 of the Fe–Fe pairs at 3.92 Å and in none at 4.01 Å. The spins form (100) layers 1.3 to 2.6 Å apart, three up and three down.", "This is the lowest state found from 15 collinear starts. The list's distances and energies, per Fe, are from rougher runs with fewer k-points, on the structure relaxed from parallel spins. With the two compared states relaxed and with the full k-points, this state lies 40 meV per Fe below parallel spins. The list leaves out further states, from +0.6 up.", "By our own fit to the orders' energies, the couplings compete. So a non-collinear order, which this search leaves out, is likely to be lower.", "In its magnetic order, a distortion shifts atoms by up to 0.01 Å, which is averaged out in the structure that is given."]}}